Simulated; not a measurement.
{"series": "Ions by the loss of H from GeH₃₋ₙ(NMe2)ₙ, in the gas", "what_changes": "the number of H ligands that NMe2 replaces, n", "about": "These values are gathered from the members' own records, and the series may have further members that aren't given here. A pair of members is compared in the methods that have both. The methods disagree on it if two put it in opposite orders, each by more than any stated margin, and it's otherwise too close to tell if one is within that margin. Signs are counted likewise. A percentage is null where the mean size is within the margin. Agreement between methods doesn't show that they're right.", "quantities": [{"quantity": "the threshold at 0 K of dissociative attachment, with the electron on what is lost, in eV", "methods_and_checks": ["A threshold is the least energy that an electron has to bring for the parts at rest, with no barrier or resonance calculated, and a negative one means that the step gives out energy. Single points in PySCF, in a triple-zeta basis with diffuse functions (quadruple zeta for CCSD(T)), on ωB97X-D3(BJ) structures, with a shared spin–orbit shift and, unless the value is vertical, zero-point energy. A member may never have been made. Each ion has the lowest form that any start reached. Other isomers weren't searched for, and may lie lower. Thresholds of attachment aren't checked against measurements."], "members": [{"member": "e⁻ + GeH3 → GeH2 + H⁻", "ωB97M-V": 1.6, "PBE0-D3(BJ)": 1.87, "r²SCAN-D4": 1.93, "B2GP-PLYP-D3(BJ)": 1.9, "CCSD(T)": 1.72}, {"member": "e⁻ + GeH2(NMe2) → GeH(NMe2) + H⁻", "ωB97M-V": 0.87, "PBE0-D3(BJ)": 1.13, "r²SCAN-D4": 1.14, "B2GP-PLYP-D3(BJ)": 1.11, "CCSD(T)": 0.92}, {"member": "e⁻ + GeH(NMe2)2 → Ge(NMe2)2 + H⁻", "ωB97M-V": 0.5, "PBE0-D3(BJ)": 0.76, "r²SCAN-D4": 0.76, "B2GP-PLYP-D3(BJ)": 0.73, "CCSD(T)": 0.56}], "agreement": {"margin": 0.05, "all methods": {"on_each_member's_sign": {"agree": 3, "disagree": 0}, "on_each_pair's_order": {"agree": 3, "disagree": 0}}, "PBE0-D3(BJ) against ωB97M-V": {"on_each_member's_sign": {"agree": 3, "disagree": 0}, "on_each_pair's_order": {"agree": 3, "disagree": 0}, "mean_difference": 0.263, "mean_absolute_difference_as_percent_of_the_mean_size": 26.6, "mean_absolute_difference_in_changes_between_members_as_percent_of_their_mean_size": 0.9}, "r²SCAN-D4 against ωB97M-V": {"on_each_member's_sign": {"agree": 3, "disagree": 0}, "on_each_pair's_order": {"agree": 3, "disagree": 0}, "mean_difference": 0.287, "mean_absolute_difference_as_percent_of_the_mean_size": 29.0, "mean_absolute_difference_in_changes_between_members_as_percent_of_their_mean_size": 6.4}, "B2GP-PLYP-D3(BJ) against ωB97M-V": {"on_each_member's_sign": {"agree": 3, "disagree": 0}, "on_each_pair's_order": {"agree": 3, "disagree": 0}, "mean_difference": 0.257, "mean_absolute_difference_as_percent_of_the_mean_size": 25.9, "mean_absolute_difference_in_changes_between_members_as_percent_of_their_mean_size": 6.4}, "CCSD(T) against ωB97M-V": {"on_each_member's_sign": {"agree": 3, "disagree": 0}, "on_each_pair's_order": {"agree": 3, "disagree": 0}, "mean_difference": 0.0767, "mean_absolute_difference_as_percent_of_the_mean_size": 7.7, "mean_absolute_difference_in_changes_between_members_as_percent_of_their_mean_size": 6.4}}}, {"quantity": "the threshold at 0 K of dissociative ionisation, in eV", "methods_and_checks": ["A threshold is the least energy that an electron has to bring for the parts at rest, with no barrier or resonance calculated, and a negative one means that the step gives out energy. Single points in PySCF, in a triple-zeta basis with diffuse functions (quadruple zeta for CCSD(T)), on ωB97X-D3(BJ) structures, with a shared spin–orbit shift and, unless the value is vertical, zero-point energy. A member may never have been made. Each ion has the lowest form that any start reached. Other isomers weren't searched for, and may lie lower. The check that follows covers only the members that are marked as within it. On 16 measured thresholds of dissociative ionisation (of halomethanes, three hydrides and three carbonyls), ωB97M-V is off by a mean of 0.25 eV (2.1%), which passes the limit of 3% that was set beforehand, as do its trends."], "members": [{"member": "e⁻ + GeH3 → GeH2⁺ (as loosely held pieces) + H + 2 e⁻", "note": "GeH2⁺ has 2 stretched or broken Ge–H bonds (2.19 Å) and 1 new H–H contact at a bonding distance (0.77 Å). Without the long bonds, its pieces are Ge (Hirshfeld charge +0.82) and H2 (Hirshfeld charge +0.18). So this value isn't comparable with an intact ion's.", "ωB97M-V": 11.1, "PBE0-D3(BJ)": 11.25, "r²SCAN-D4": 11.51, "B2GP-PLYP-D3(BJ)": 11.15, "CCSD(T)": 11.33}, {"member": "e⁻ + GeH2(NMe2) → GeH(NMe2)⁺ + H + 2 e⁻", "ωB97M-V": 9.97, "PBE0-D3(BJ)": 9.93, "r²SCAN-D4": 10.0, "B2GP-PLYP-D3(BJ)": 9.85, "CCSD(T)": 9.98}, {"member": "e⁻ + GeH(NMe2)2 → Ge(NMe2)2⁺ + H + 2 e⁻", "ωB97M-V": 8.62, "PBE0-D3(BJ)": 8.55, "r²SCAN-D4": 8.56, "B2GP-PLYP-D3(BJ)": 8.56, "CCSD(T)": 8.71}], "agreement": {"margin": 0.05, "all methods": {"on_each_member's_sign": {"agree": 3, "disagree": 0}, "on_each_pair's_order": {"agree": 3, "disagree": 0}}, "PBE0-D3(BJ) against ωB97M-V": {"on_each_member's_sign": {"agree": 3, "disagree": 0}, "on_each_pair's_order": {"agree": 3, "disagree": 0}, "mean_difference": 0.0133, "mean_absolute_difference_as_percent_of_the_mean_size": 0.9, "mean_absolute_difference_in_changes_between_members_as_percent_of_their_mean_size": 8.9}, "r²SCAN-D4 against ωB97M-V": {"on_each_member's_sign": {"agree": 3, "disagree": 0}, "on_each_pair's_order": {"agree": 3, "disagree": 0}, "mean_difference": 0.127, "mean_absolute_difference_as_percent_of_the_mean_size": 1.7, "mean_absolute_difference_in_changes_between_members_as_percent_of_their_mean_size": 19.0}, "B2GP-PLYP-D3(BJ) against ωB97M-V": {"on_each_member's_sign": {"agree": 3, "disagree": 0}, "on_each_pair's_order": {"agree": 3, "disagree": 0}, "mean_difference": -0.0433, "mean_absolute_difference_as_percent_of_the_mean_size": 0.8, "mean_absolute_difference_in_changes_between_members_as_percent_of_their_mean_size": 6.9}, "CCSD(T) against ωB97M-V": {"on_each_member's_sign": {"agree": 3, "disagree": 0}, "on_each_pair's_order": {"agree": 3, "disagree": 0}, "mean_difference": 0.11, "mean_absolute_difference_as_percent_of_the_mean_size": 1.1, "mean_absolute_difference_in_changes_between_members_as_percent_of_their_mean_size": 8.9}}}, {"quantity": "the threshold at 0 K of dissociative attachment, with the electron on what remains, in eV", "methods_and_checks": ["A threshold is the least energy that an electron has to bring for the parts at rest, with no barrier or resonance calculated, and a negative one means that the step gives out energy. Single points in PySCF, in a triple-zeta basis with diffuse functions (quadruple zeta for CCSD(T)), on ωB97X-D3(BJ) structures, with a shared spin–orbit shift and, unless the value is vertical, zero-point energy. A member may never have been made. Each ion has the lowest form that any start reached. Other isomers weren't searched for, and may lie lower. Thresholds of attachment aren't checked against measurements."], "members": [{"member": "e⁻ + GeH3 → GeH2⁻ + H", "ωB97M-V": 1.35, "PBE0-D3(BJ)": 1.29, "r²SCAN-D4": 1.31, "B2GP-PLYP-D3(BJ)": 1.38, "CCSD(T)": 1.38}, {"member": "e⁻ + GeH2(NMe2) → GeH(NMe2)⁻ + H", "ωB97M-V": 1.41, "PBE0-D3(BJ)": 1.38, "r²SCAN-D4": 1.42, "B2GP-PLYP-D3(BJ)": 1.43, "CCSD(T)": 1.41}, {"member": "e⁻ + GeH(NMe2)2 → Ge(NMe2)2⁻ + H", "ωB97M-V": 1.24, "PBE0-D3(BJ)": 1.23, "r²SCAN-D4": 1.26, "B2GP-PLYP-D3(BJ)": 1.24, "CCSD(T)": 1.24}], "agreement": {"margin": 0.05, "all methods": {"on_each_member's_sign": {"agree": 3, "disagree": 0}, "on_each_pair's_order": {"agree": 1, "disagree": 0, "too_close_to_tell": 2}}, "PBE0-D3(BJ) against ωB97M-V": {"on_each_member's_sign": {"agree": 3, "disagree": 0}, "on_each_pair's_order": {"agree": 3, "disagree": 0}, "mean_difference": -0.0333, "mean_absolute_difference_as_percent_of_the_mean_size": 2.5, "mean_absolute_difference_in_changes_between_members_as_percent_of_their_mean_size": 29.4}, "r²SCAN-D4 against ωB97M-V": {"on_each_member's_sign": {"agree": 3, "disagree": 0}, "on_each_pair's_order": {"agree": 2, "disagree": 0, "too_close_to_tell": 1}, "mean_difference": -0.00333, "mean_absolute_difference_as_percent_of_the_mean_size": 1.8, "mean_absolute_difference_in_changes_between_members_as_percent_of_their_mean_size": 35.3}, "B2GP-PLYP-D3(BJ) against ωB97M-V": {"on_each_member's_sign": {"agree": 3, "disagree": 0}, "on_each_pair's_order": {"agree": 2, "disagree": 0, "too_close_to_tell": 1}, "mean_difference": 0.0167, "mean_absolute_difference_as_percent_of_the_mean_size": 1.2, "mean_absolute_difference_in_changes_between_members_as_percent_of_their_mean_size": 17.6}, "CCSD(T) against ωB97M-V": {"on_each_member's_sign": {"agree": 3, "disagree": 0}, "on_each_pair's_order": {"agree": 2, "disagree": 0, "too_close_to_tell": 1}, "mean_difference": 0.01, "mean_absolute_difference_as_percent_of_the_mean_size": 0.7, "mean_absolute_difference_in_changes_between_members_as_percent_of_their_mean_size": 17.6}}}]}